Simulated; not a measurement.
{"formula": "Na3Mg(CO3)(PO4)", "space_group": "P2_1/m", "property": "Seebeck coefficient against doping and temperature", "of": {"carriers": "electrons"}, "method": {"name": "Boltzmann equation at a constant relaxation time, on r²SCAN's bands with spin–orbit coupling", "program": "The DFT code and BoltzTraP2 26.3.1", "known_error": "In our only tests with gaps over 1 eV in r²SCAN, on three oxides and TiCoSb, whose gaps reach 2.2 eV, it fell short of all 14 measured coefficients, typically by a third. Our checks add no k-points between the lines that a note describes, so a value can occasionally be off by several times what they show, above all where many bands cross near an edge, as in a supercell."}, "notes": ["Each mass is that of one parabolic band with as many electrons and the same conductivity or Seebeck coefficient.", "The values without an axis are for grains of all orientations side by side. In so low a symmetry the axes are the conductivity's principal ones, which are found anew at each doping and temperature.", "While one sign of carrier conducts, the coefficient depends on how the relaxation time changes with energy, and not on its length. The second set of values has scattering in proportion to the density of states, which in doped crystals missed measurements by more, nearly always falling short, and sometimes had the wrong sign.", "The highest power factor is sought among the dopings of 10¹⁷ to 10²¹ per cm³ that give the coefficient the carriers' own sign, and leave the Fermi level within 0.5 eV of the gap.", "Doping only moves the Fermi level in the static crystal's bands, which is crude at 10²¹ per cm³. Phonon drag and polarons are left out, and whether the crystal can be so doped or so heated isn't calculated.", "The remaining notes are on the crystal's structure and ground state.", "The gap in r²SCAN is typically 20 to 30% too narrow, by our tests."], "caution": "Some of these results are doubtful; see the notes after them.", "values": {"net_doping_per_cm3": [1e+18, 1e+19, 1e+20, 1e+21], "seebeck_coefficient_microvolt_per_K": {"300 K": [-429, -236, -82, null], "600 K": [-519, -323, -143, null], "900 K": [-572, -375, -187, -49]}, "seebeck_coefficient_with_scattering_by_density_of_states_microvolt_per_K": {"300 K": [-383, -194, -53, null], "600 K": [-470, -275, -102, null], "900 K": [-520, -323, -139, -22]}, "seebeck_coefficient_by_axis_microvolt_per_K": {"best conducting": {"300 K": [-430, -237, -83, null], "600 K": [-522, -326, -147, null], "900 K": [-578, -381, -194, -64]}, "second": {"300 K": [-429, -237, -83, null], "600 K": [-521, -325, -146, null], "900 K": [-576, -378, -191, -52]}, "third": {"300 K": [-427, -235, -79, null], "600 K": [-514, -318, -136, null], "900 K": [-560, -362, -171, 1]}}, "conductivity_over_relaxation_time_1e18_per_ohm_m_s": {"300 K": [0.046, 0.45, 4.4, null], "600 K": [0.044, 0.44, 4.2, null], "900 K": [0.042, 0.42, 4.0, 30]}, "conductivity_over_relaxation_time_by_axis_1e18_per_ohm_m_s": {"best conducting": {"300 K": [0.049, 0.48, 4.7, null], "600 K": [0.047, 0.47, 4.6, null], "900 K": [0.046, 0.46, 4.5, 40]}, "second": {"300 K": [0.047, 0.46, 4.5, null], "600 K": [0.045, 0.45, 4.4, null], "900 K": [0.044, 0.44, 4.3, 35]}, "third": {"300 K": [0.042, 0.41, 3.9, null], "600 K": [0.039, 0.39, 3.7, null], "900 K": [0.036, 0.36, 3.4, 15]}}, "fermi_level_above_the_conduction_band_bottom_eV": {"300 K": [-0.06, 0.0, 0.12, null], "600 K": [-0.18, -0.06, 0.1, null], "900 K": [-0.32, -0.14, 0.07, 0.49]}, "conductivity_mass_in_electron_masses": {"300 K": [0.62, 0.62, 0.65, null], "600 K": [0.64, 0.64, 0.67, null], "900 K": [0.67, 0.67, 0.7, 0.95]}, "seebeck_mass_in_electron_masses": {"300 K": [0.6, 0.61, 0.61, null], "600 K": [0.61, 0.61, 0.62, null], "900 K": [0.61, 0.61, 0.61, 0.55]}, "highest_power_factor_over_relaxation_time_1e10_W_per_m_K2_s": {"300 K": 3.2, "600 K": 8.7, "900 K": 15}, "doping_at_that_power_factor_per_cm3": {"300 K": 4e+19, "600 K": 1e+20, "900 K": 2e+20}, "seebeck_coefficient_at_that_power_factor_microvolt_per_K": {"300 K": -132, "600 K": -138, "900 K": -148}, "gap_of_these_bands_eV": 5.35}, "structure": {"cell": {"a": 5.126, "b": 6.606, "c": 8.805, "beta": 90.31}, "sites": [["Na", "2e", 0.2367, 0.25, 0.0815], ["Na", "4f", 0.2517, 0.505, 0.7349], ["Mg", "2e", 0.7834, 0.25, 0.6467], ["C", "2e", 0.7313, 0.25, 0.936], ["P", "2e", 0.2939, 0.25, 0.415], ["O", "2e", 0.1503, 0.25, 0.5674], ["O", "2e", 0.5268, 0.25, 0.8499], ["O", "2e", 0.5914, 0.25, 0.4467], ["O", "2e", 0.7104, 0.25, 0.0812], ["O", "2e", 0.9576, 0.25, 0.8728], ["O", "4f", 0.2231, 0.0623, 0.3189]], "relaxed_in": "r²SCAN", "starting_structure": "a calculated one from the Materials Project"}, "ground_state": {"method": "r²SCAN", "program": "dft", "energy_above_hull_meV_per_atom": 0, "magnetic_order": "none"}, "notes_on_the_results": {"notes": ["The bands have a gap of 5.35 eV, against a gap of 5.35 eV without spin–orbit coupling.", "Within 0.3 eV of their bottom, the conduction bands have minima at Γ (one valley).", "The sums count the calculated bands' states within 1.2 eV of the band edges, with BoltzTraP2's limit on the Fermi function's argument (fd._FD_XMAX) set to 60. For the second set, our script finds the mean squared velocity at each energy in bins of 0.005 meV, on up to eight randomly shifted k-meshes.", "BoltzTraP2 interpolated the bands from 399 k-points that symmetry leaves distinct, and misses further points near the edges by about 1 meV. The crystal's lattice planes lie up to 8.8 Å apart, so each k-point near a band edge was put on a line of 12 across the zone, at right angles to those planes. As a check, the sums were repeated with lines of half as many, and with a Fourier series that is smoother from one line to the next, each time with other random shifts. That changes the given tables of Seebeck coefficients and conductivities by 1% or less, with a coefficient's size taken as at least 86 μV/K and at most 500.", "A null Seebeck coefficient at one doping is where the Fermi level would lie over 0.5 eV beyond the gap, which wasn't calculated.", "The remaining notes are on the crystal's structure and ground state.", "Learned potentials relaxed some other structures of this formula and put them higher, and DFT didn't calculate them, so one may still be lower."]}, "run_times": {"this_property": ["r²SCAN+SOC single point with band energies, 3 runs (26 atoms, 36 k-points): from 24 s (bands at 40 k-points) to 50 s (bands at 78 k-points) on 16 vCPUs (AMD EPYC), summing to 1.7 min.", "r²SCAN+SOC single point with band energies, 2 runs (26 atoms, 36 k-points): 1.9 min (bands at 140 k-points) and 2.4 min (bands at 139 k-points) on 16 vCPUs (Intel Xeon).", "BoltzTraP2, band interpolation and Boltzmann transport, 3 runs (26 atoms, 12 bands): from 17 s (261 irreducible k-points) to 22 s (399 irreducible k-points) on 4 vCPUs (AMD EPYC), summing to 58 s.", "BoltzTraP2, band interpolation and search for valleys (26 atoms, 12 bands, 126 irreducible k-points): 4 s on 4 vCPUs (AMD EPYC).", "Together these used 1.7 vCPU-hours."]}}